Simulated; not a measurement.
{"formula": "Mg5Zr", "space_group": "C2/m", "property": "optical response and colour of a metal", "method": {"name": "r²SCAN", "program": "dft", "known_error": "In our tests on 21 metals, its reflectance near 633 nm missed the measured one by 4 percentage points in the median, but by 19 to 28 in copper, TiN and AuAl₂, and in an earlier test by 38 in VN."}, "notes": ["The spectrum is that of independent particles, without local fields or spin–orbit coupling. The free electrons' damping isn't calculated, but taken as 0.1 eV. The transitions between bands are smeared by 0.1 eV, and their lifetimes, which would smooth peaks and dips, are left out.", "A reflectance is a flat surface's at normal incidence, and the colour is that of its mirror reflection in daylight. They and ε are means over polarisations. The film is free-standing and has that mean ε, and the sunlight is AM1.5G. The sphere is far smaller than the wavelength, and a value for a range is a mean over photon energy. The dip is the lowest clear local minimum from 390 to 750 nm, and its place is only rough.", "The lowest plasmon is taken as the first energy at which ε₁ rises through zero with an ε₂ under 2, or under 5 if that zero is sharp. The strongest peak of energy loss can lie far higher. Over 8 eV ε₁ often grazes zero, so the plasmon can be many eV wide, and another zero could have counted. Its energy hasn't been tested against measurement."], "caution": "The crystal's structure or ground state is in some doubt; see the notes after the results.", "structure": {"cell": {"a": 13.819, "b": 3.109, "c": 6.418, "beta": 102.88}, "sites": [["Mg", "2a", 0, 0, 0], ["Mg", "4i", 0.3329, 0, 0.1691], ["Mg", "4i", 0.3338, 0, 0.6649], ["Zr", "2c", 0, 0, 0.5]], "relaxed_in": "r²SCAN", "starting_structure": "a calculated one from the Alexandria database"}, "values": {"unscreened_plasma_energy_of_free_electrons_eV": 4.23, "least_unscreened_plasma_energy_over_polarisations_eV": 3.44, "polarisation_of_plasmon_and_onset": "in the direction in which the crystal conducts best", "lowest_plasmon_eV": 12.39, "interband_onset_eV": null, "reflectance_percent": {"450 nm": 70, "550 nm": 66, "633 nm": 66, "650 nm": 67}, "permittivity_at_633_nm": {"ε1": -11, "ε2": 24}, "dip_in_reflectance": {"wavelength_nm": 610, "reflectance_percent": 65}, "interband_ε2": {"0.5 eV": 98, "0.75 eV": 55, "1 eV": 45, "1.25 eV": 35, "1.5 eV": 32, "2 eV": 23, "3 eV": 12, "5 eV": 1.9}, "plasmonic_quality_−ε1/ε2_at_633_nm": 0.45, "colour_CIELAB": {"L*": 85, "a*": 1, "b*": -3, "C*": 3}, "sunlight_absorbed_by_an_opaque_piece_percent": 31, "daylight_through_a_10_nm_film_percent": 18, "width_of_hyperbolic_range_eV": 0.0, "absorption_of_a_small_sphere_in_water_um2_per_um3": {"400 to 700 nm": 11, "700 to 1350 nm": 3.9}, "mean_interband_ε2_from_800_to_2500_nm": 48}, "ground_state": {"method": "r²SCAN", "program": "dft", "energy_above_hull_meV_per_atom": 42, "magnetic_order": "none"}, "notes_on_the_results": {"notes": ["The free electrons' plasma energy is 4.23 eV (4.9 along b, 4.2 at 13° from c and 3.4 at 26° from a). The plasmon is given for light polarised in the direction in which the crystal conducts best. With the transitions between bands, the lowest plasmon lies at 12.39 eV, where that polarisation's ε₁ rises through zero and ε₂, with the free electrons' part, is 0.14.", "For light polarised in the direction in which the crystal conducts best, the ε₂ of the transitions between bands is already over 1 at 0.3 eV, the lowest energy that is looked at, so no onset is given. A clear window, in which it stays under 1 just above the plasmon, is looked for only where the plasmon lies under 5 eV.", "At 633 nm, by axis, ε is −14 + 23i along b, −14 + 27i perpendicular to the bc plane and −4.3 + 21i along c. Depending on the polarisation, the reflectance runs from 59 to 70%, a contrast of 11 points.", "The absorption of a small sphere of it in water has no strong, clear peak between 0.5 and 5 eV, but rises to 186 μm² per μm³ by 5 eV. The sphere's plasmon needs ε₁ near −3.5 and a small ε₂.", "From 1.31 eV to 1.55 eV, ε₁ is negative for one polarisation and positive for another. But to count as hyperbolic it has to be larger in size than ε₂ in both, and no such range is 0.05 eV wide. Within that stretch it comes nearest at 1.40 eV, where ε is −16 + 34i along b and 0.64 + 35i at 40° from a.", "The remaining notes are on the crystal's structure and ground state.", "Another structure of this formula, one from Alexandria in space group P4/mmm, lies 24 meV per atom below the crystal."]}, "run_times": {"this_property": ["r²SCAN single point with independent-particle optics (6 atoms, 540 k-points, 270-point k-mesh for the optics, 76 bands, k·p interpolation between the k-points): 72 s on 4 vCPUs (Intel Xeon)."]}}